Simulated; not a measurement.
{"formula": "Al9CrO12(BO3)2", "space_group": "P1", "property": "electric field gradients and quadrupole couplings", "method": {"name": "r²SCAN+U (U = 1 eV on Cr)", "program": "dft", "known_error": "In our tests on 74 crystals, none a known magnet or with a U, 83 quadrupole couplings lay typically 10% from the measured ones, but small ones can be far off, and in four salts with nearly degenerate d orbitals Fe's Mössbauer splittings were mostly 1.6 to 3 times too large."}, "notes": ["The gradients are for atoms at rest. Vzz is the tensor's principal value of largest size. A coupling is the size of eQVzz/h, for the isotope's tabulated quadrupole moment Q (Stone, IAEA, INDC(NDS)-0833, 2021). A site's number counts its element's sites in the structure's order.", "The gradients are those of the magnetic state, whose order, uneven filling of the orbitals or slight distortion can give a site a gradient or an asymmetry that the structure's symmetry forbids. Where it makes a site's atoms differ, the largest is given. An NQR line leaves out the hyperfine field of that order, which would split it.", "The remaining notes are on the crystal's structure and ground state.", "In our tests on oxides, the gap in r²SCAN with a U missed measured ones by 0.5 eV on average, and was about as often too wide as too narrow.", "r²SCAN+U can choose the wrong magnetic order, or give one to a crystal that really has none."], "caution": "Some of these results are doubtful; see the notes after them.", "structure": {"cell": {"a": 5.722, "b": 7.715, "c": 8.049, "alpha": 90.11, "beta": 110.69, "gamma": 90.12}, "sites": [["Al", "1a", 0, 0, 0], ["Al", "1a", 0.0391, 0.3507, 0.0849], ["Al", "1a", 0.1074, 0.1831, 0.7199], ["Al", "1a", 0.1812, -0.0037, 0.3721], ["Al", "1a", 0.2913, 0.5009, 0.6008], ["Al", "1a", 0.3728, 0.6835, 0.2575], ["Al", "1a", 0.4436, 0.8495, 0.8956], ["Al", "1a", 0.4829, 0.5019, 0.9784], ["Al", "1a", 0.8755, 0.6831, 0.2549], ["Cr", "1a", 0.6043, 0.185, 0.7192], ["B", "1a", 0.7256, 0.9594, 0.4553], ["B", "1a", 0.7537, 0.4642, 0.518], ["O", "1a", 0.0746, 0.8169, 0.1517], ["O", "1a", 0.093, 0.1468, 0.1933], ["O", "1a", 0.1915, 0.9834, 0.8703], ["O", "1a", 0.192, 0.6108, 0.3965], ["O", "1a", 0.2718, 0.1091, 0.5745], ["O", "1a", 0.293, 0.4842, 0.1098], ["O", "1a", 0.3846, 0.6472, 0.7839], ["O", "1a", 0.3991, 0.3193, 0.8266], ["O", "1a", 0.4828, 0.8976, 0.3929], ["O", "1a", 0.5483, 0.7455, 0.1052], ["O", "1a", 0.5729, 0.404, 0.5813], ["O", "1a", 0.6797, 0.9769, 0.8738], ["O", "1a", 0.6931, 0.591, 0.3936], ["O", "1a", 0.7946, 0.0866, 0.5797], ["O", "1a", 0.8058, 0.4834, 0.1051], ["O", "1a", 0.8991, 0.8954, 0.3879], ["O", "1a", 0.9439, 0.2473, 0.8753], ["O", "1a", 0.9935, 0.3991, 0.5836]], "relaxed_in": "r²SCAN+U (U = 1 eV on Cr)", "starting_structure": "a calculated one from the Materials Project"}, "values": {"sites": {"Al1": {"Vzz_1e21_V_per_m2": 1.74, "asymmetry": 0.22, "Vzz_axis": "along b", "isotope": "27Al", "quadrupole_coupling_size_MHz": 6.18, "highest_NQR_line_MHz": 1.84}, "Al2": {"Vzz_1e21_V_per_m2": 2.34, "asymmetry": 0.33, "Vzz_axis": "at 87° to its shortest bond (to O)", "isotope": "27Al", "quadrupole_coupling_size_MHz": 8.28, "highest_NQR_line_MHz": 2.43}, "Al3": {"Vzz_1e21_V_per_m2": -1.63, "asymmetry": 0.71, "Vzz_axis": "towards a neighbouring O", "isotope": "27Al", "quadrupole_coupling_size_MHz": 5.78, "highest_NQR_line_MHz": 1.6}, "Al4": {"Vzz_1e21_V_per_m2": 1.73, "asymmetry": 0.97, "isotope": "27Al", "quadrupole_coupling_size_MHz": 6.12, "highest_NQR_line_MHz": 1.63}, "Al5": {"Vzz_1e21_V_per_m2": 2.02, "asymmetry": 0.81, "Vzz_axis": "at 62° to its shortest bond (to O)", "isotope": "27Al", "quadrupole_coupling_size_MHz": 7.18, "highest_NQR_line_MHz": 1.96}, "Al6": {"Vzz_1e21_V_per_m2": -1.17, "asymmetry": 0.41, "Vzz_axis": "towards a neighbouring O", "isotope": "27Al", "quadrupole_coupling_size_MHz": 4.16, "highest_NQR_line_MHz": 1.21}, "Al7": {"Vzz_1e21_V_per_m2": 2.32, "asymmetry": 0.23, "Vzz_axis": "at 85° to its shortest bond (to O)", "isotope": "27Al", "quadrupole_coupling_size_MHz": 8.23, "highest_NQR_line_MHz": 2.45}, "Al8": {"Vzz_1e21_V_per_m2": 1.63, "asymmetry": 0.07, "Vzz_axis": "along b", "isotope": "27Al", "quadrupole_coupling_size_MHz": 5.77, "highest_NQR_line_MHz": 1.73}, "Al9": {"Vzz_1e21_V_per_m2": -1.29, "asymmetry": 0.4, "Vzz_axis": "towards a neighbouring O", "isotope": "27Al", "quadrupole_coupling_size_MHz": 4.57, "highest_NQR_line_MHz": 1.33}, "Cr": {"Vzz_1e21_V_per_m2": -2.68, "asymmetry": 0.31, "isotope": "53Cr", "quadrupole_coupling_size_MHz": 9.73, "highest_NQR_line_MHz": 4.94}, "B1": {"Vzz_1e21_V_per_m2": 2.53, "asymmetry": 0.08, "isotope": "11B", "quadrupole_coupling_size_MHz": 2.48, "highest_NQR_line_MHz": 1.24}, "B2": {"Vzz_1e21_V_per_m2": 2.53, "asymmetry": 0.11, "isotope": "11B", "quadrupole_coupling_size_MHz": 2.48, "highest_NQR_line_MHz": 1.24}, "O1": {"Vzz_1e21_V_per_m2": 1.82, "asymmetry": 0.81, "isotope": "17O", "quadrupole_coupling_size_MHz": 1.12, "highest_NQR_line_MHz": 0.307}, "O2": {"Vzz_1e21_V_per_m2": -3.19, "asymmetry": 0.71, "isotope": "17O", "quadrupole_coupling_size_MHz": 1.98, "highest_NQR_line_MHz": 0.549}, "O3": {"Vzz_1e21_V_per_m2": -3.87, "asymmetry": 0.09, "isotope": "17O", "quadrupole_coupling_size_MHz": 2.4, "highest_NQR_line_MHz": 0.718}, "O4": {"Vzz_1e21_V_per_m2": -3.83, "asymmetry": 0.27, "isotope": "17O", "quadrupole_coupling_size_MHz": 2.37, "highest_NQR_line_MHz": 0.701}, "O5": {"Vzz_1e21_V_per_m2": -4.21, "asymmetry": 0.44, "isotope": "17O", "quadrupole_coupling_size_MHz": 2.61, "highest_NQR_line_MHz": 0.755}, "O6": {"Vzz_1e21_V_per_m2": -3.82, "asymmetry": 0.15, "isotope": "17O", "quadrupole_coupling_size_MHz": 2.36, "highest_NQR_line_MHz": 0.706}, "O7": {"Vzz_1e21_V_per_m2": -3.29, "asymmetry": 0.58, "isotope": "17O", "quadrupole_coupling_size_MHz": 2.03, "highest_NQR_line_MHz": 0.577}, "O8": {"Vzz_1e21_V_per_m2": 2.49, "asymmetry": 0.89, "isotope": "17O", "quadrupole_coupling_size_MHz": 1.54, "highest_NQR_line_MHz": 0.416}, "O9": {"Vzz_1e21_V_per_m2": 7.28, "asymmetry": 0.62, "isotope": "17O", "quadrupole_coupling_size_MHz": 4.51, "highest_NQR_line_MHz": 1.27}, "O10": {"Vzz_1e21_V_per_m2": -2.76, "asymmetry": 0.45, "isotope": "17O", "quadrupole_coupling_size_MHz": 1.71, "highest_NQR_line_MHz": 0.495}, "O11": {"Vzz_1e21_V_per_m2": 7.14, "asymmetry": 0.68, "isotope": "17O", "quadrupole_coupling_size_MHz": 4.42, "highest_NQR_line_MHz": 1.23}, "O12": {"Vzz_1e21_V_per_m2": -4.37, "asymmetry": 0.16, "isotope": "17O", "quadrupole_coupling_size_MHz": 2.71, "highest_NQR_line_MHz": 0.808}, "O13": {"Vzz_1e21_V_per_m2": 6.47, "asymmetry": 0.21, "isotope": "17O", "quadrupole_coupling_size_MHz": 4.0, "highest_NQR_line_MHz": 1.19}, "O14": {"Vzz_1e21_V_per_m2": 6.58, "asymmetry": 0.23, "isotope": "17O", "quadrupole_coupling_size_MHz": 4.07, "highest_NQR_line_MHz": 1.21}, "O15": {"Vzz_1e21_V_per_m2": -3.98, "asymmetry": 0.14, "isotope": "17O", "quadrupole_coupling_size_MHz": 2.47, "highest_NQR_line_MHz": 0.737}, "O16": {"Vzz_1e21_V_per_m2": 7.22, "asymmetry": 0.6, "isotope": "17O", "quadrupole_coupling_size_MHz": 4.47, "highest_NQR_line_MHz": 1.26}, "O17": {"Vzz_1e21_V_per_m2": -3.12, "asymmetry": 0.58, "isotope": "17O", "quadrupole_coupling_size_MHz": 1.93, "highest_NQR_line_MHz": 0.548}, "O18": {"Vzz_1e21_V_per_m2": 7.27, "asymmetry": 0.63, "isotope": "17O", "quadrupole_coupling_size_MHz": 4.5, "highest_NQR_line_MHz": 1.27}}}, "ground_state": {"method": "r²SCAN+U", "program": "dft", "energy_above_hull_meV_per_atom": 7, "magnetic_order": "ferromagnetic", "kind_of_order_is_decided_in_this_method": false}, "notes_on_the_results": {"notes": ["By Löwdin's projections, Al2's p orbital along the axis of Vzz holds 0.36 electrons, and the two across it 0.38 each on average; Al5's p orbital along the axis of Vzz holds 0.36 electrons, and the two across it 0.39 each on average; Al7's p orbital along the axis of Vzz holds 0.36 electrons, and the two across it 0.38 each on average. These counts move charge from anions to cations, so they compare only between sites with like neighbours, and to about 0.03 electron. In our tests an imbalance of under 0.2 electron followed the gradient poorly.", "Where the asymmetry is near 1, Vzz's sign and axis say little.", "The remaining notes are on the crystal's structure and ground state.", "The magnetic order is undecided, since the lowest states are too close to rank with confidence.", "The gap depends on the order: in r²SCAN+U and on the same k-points, another state, with opposed spins and no net moment, has a gap that is 0.10 eV wider."]}, "run_times": {"this_property": ["r²SCAN+U single point with electric field gradients (30 atoms, 150 k-points, spin-polarised): 70 s on 16 vCPUs (AMD EPYC).", "r²SCAN+U single point (30 atoms, 150 k-points, spin-polarised): 1.7 min on 16 vCPUs (AMD EPYC).", "Together these used 46 vCPU-minutes."]}}